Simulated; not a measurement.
{"property": "adsorption energy", "adsorbate": "CO", "adsorbate_name": "carbon monoxide", "adsorbate_formula": "CO", "surface": "bare Pt(111)", "series": ["Adsorption of light diatomic gases on bare Pt(111), changing the molecule", "Adsorption of CO on the close-packed faces of bare metals, changing the metal"], "definition": "The energy of the slab with one adsorbate, less those of the relaxed clean slab and the free adsorbate, so that a negative one means binding. It has no zero-point, thermal or spin–orbit term.", "method": "Plane-wave PAW DFT, with a dipole correction and Gaussian smearing of 0.2 eV, extrapolated to none. r²SCAN+rVV10 relaxed the slabs at a cutoff of 570 eV with a Γ-centred 3×3 mesh. rev-vdW-DF2, vdW-DF2 and RPBE each relaxed the lowest structure and its references again, with no search of its own (so a looser form may be lower in it) and with the slab scaled to its own lattice, at 510 eV (570 for vdW-DF2). The free adsorbate is in a box, at Γ with 0.01 eV of smearing. The DFT code's cutoffs are the middle of a smooth edge, and its single points have its search for lower electronic states. The slab's runs have no spin.", "slab": "The slab was cut from the bulk crystal, with 4 atomic layers. The lowest 2 are held at the bulk's places. Its cell has 64 Pt, and one adsorbate on one side, which is 0.94 per nm².", "search": "The learned potential PET-MAD with D3 and another learned potential proposed poses from 208 starts and 24 further moves. DFT took a few steps in 10 trials, and went on to relax 4. The search was for the whole molecule, and didn't look for its reactions, whose products may lie much lower. Starts were put in contact, so a barrier may lie between the gas and a structure here.", "known_errors": "Against 21 measured energies of atoms, CH₃, CO and NO on late transition metals, most at a higher coverage than ours, r²SCAN+rVV10 failed our check. It missed them by 0.55 eV on average (23% of their mean), always binding too strongly, and changes between like cases by 0.14 eV (38%). The other methods' errors in the energies were 20% in rev-vdW-DF2, 8% in vdW-DF2 and 8% in RPBE. For CO and NO alone r²SCAN+rVV10's error was 51%, and it put CO on another site on 4 of 5 metals where it is measured on top. Against the RPA on its own structures, on Cu, Ru, Mo and TiN, r²SCAN+rVV10 bound molecules more strongly by 0.42 eV on average (44%, in 38 cases), and atoms and radicals by 0.45 eV (12%, in 17). rev-vdW-DF2 did so by 21% and 13%. In 70 random cases, two searches that were at least as thorough as this one differed by over 0.05 eV in five (by up to 1.2 eV, or about 50%), and in a sixth only one of them found a minimum with the molecule whole. So a lower structure is missed in a few per cent or more. In 25 cases, 1.3 to 2 times the area moved the energy by 0.02 eV on average (1%), and 0.19 at most. On ten metallic faces two more held layers moved CO's and O's energies by 0.06 eV on average (2%), and by 0.13 at most.", "notes": ["The energies here count from the unsheared slab, with the crystal's own stacking."], "adsorption_energy_eV": {"r²SCAN+rVV10": -2.11, "rev-vdW-DF2": -1.91, "vdW-DF2": -1.14, "RPBE": -1.45}, "agreement": "The 4 functionals agree on the sign. They span 0.97 eV, or 46% of r²SCAN+rVV10's value.", "log10_of_the_desorption_rate_per_s": {"about": "Only an estimate, which takes the binding energy for the barrier. Its prefactor of 1e15 per second is assumed, and could be off by two or three powers of ten. Each 0.1 eV of error in the energy is about another, and r²SCAN+rVV10 mostly binds too strongly, so the true rate is probably higher, and may lie outside the range. A reaction may come first.", "150 °C": {"r²SCAN+rVV10": -10, "range_over_the_functionals": [-10, 1]}, "300 °C": {"r²SCAN+rVV10": -4, "range_over_the_functionals": [-4, 5]}}, "in_r²SCAN+rVV10": {"geometry": {"about": "A bond here is a distance within 0.4 Å of the sum of two covalent radii, or 0.3 Å with H.", "binding": "Its C is bonded to 3 Pt of the surface, in a hollow with no atom of the next layer beneath it.", "bonds_to_the_surface": {"adsorbate C to surface Pt": {"ang": [2.09, 2.09, 2.09], "bond_index_ICOBI": [0.47, 0.47, 0.47]}}, "height_of_its_lowest_C_over_the_outermost_Pt_ang": 1.39, "its_most_changed_bonds_free_and_adsorbed_ang": {"C–O": [[1.126, 1.18]]}, "largest_move_in_the_slab_but_for_H_ang": {"Pt": 0.12}, "shortest_distance_to_its_periodic_images_ang": 11.1}, "parts_of_the_energy_eV": {"straining_the_slab": 0.15, "straining_the_adsorbate": 0.16, "joining_the_two_in_those_shapes": -2.42}, "rVV10's_term_within_the_whole_eV": -0.17, "bader_charges_e": {"net_on_the_adsorbate's_atoms": -0.2, "at_its_closest_bonds_before_and_after": {"adsorbate C": [1.21, 0.89], "surface Pt": [-0.05, 0.05]}}, "dipole_of_the_free_adsorbate_debye": 0.18, "work_function_clean_and_covered_eV": [5.82, 6.07], "d_band_centre_of_the_clean_site_from_the_fermi_level_eV": {"Pt": -2.36}, "vibrations": {"about": "Harmonic and unscaled. The slab is fixed. Modes against the surface are rough, and those under 100 cm⁻¹ aren't listed.", "free_per_cm": [2196], "adsorbed_per_cm": [1793, 352, 307, 305, 164, 163], "change_of_zero_point_energy_on_adsorption_eV": 0.06}, "other_relaxed_structures": [{"binding": "Its C is bonded to 3 Pt of the surface, in a hollow with an atom of the next layer beneath it.", "closest_bonds": ["adsorbate C to surface Pt, 2.09 Å", "adsorbate C to surface Pt, 2.09 Å"], "energy_from_the_same_zero_eV": -2.05}, {"binding": "Its C is bonded to 2 Pt of the surface.", "closest_bonds": ["adsorbate C to surface Pt, 2.00 Å", "adsorbate C to surface Pt, 2.00 Å"], "energy_from_the_same_zero_eV": -2.05}, {"binding": "Its C is bonded to 1 Pt of the surface.", "closest_bonds": ["adsorbate C to surface Pt, 1.83 Å"], "energy_from_the_same_zero_eV": -1.97}], "structure": {"about": "In Å, from the slab's nearest atom, with z along the outward normal.", "cell_ang": [[11.102, 0.0, 0.0], [-5.551, 9.615, 0.0], [0.0, 0.0, 24.0]], "adsorbate": ["C 0.00 1.64 1.30", "O 0.00 1.64 2.48"], "nearest_atoms_of_the_slab": ["Pt 0.00 0.00 0.00", "Pt 1.42 2.46 0.00", "Pt -1.42 2.46 0.00", "Pt 2.81 0.01 -0.12", "Pt -2.82 0.01 -0.12", "Pt 0.00 4.89 -0.12", "Pt 1.38 0.84 -2.37", "Pt -1.38 0.84 -2.37", "Pt 0.00 3.23 -2.37", "Pt 1.39 -2.37 -0.12"]}}, "as_the_other_functionals_relaxed_it": {"rev-vdW-DF2": {"lattice_longer_by_percent": 0.7, "bond_from_its_C_to_Pt_ang": 2.1}, "vdW-DF2": {"lattice_longer_by_percent": 4.9, "bond_from_its_C_to_Pt_ang": 2.17}, "RPBE": {"lattice_longer_by_percent": 1.7, "bond_from_its_C_to_Pt_ang": 2.11}}, "orbital_levels_from_the_vacuum_eV": {"about": "An empty level within 1.2 eV of the vacuum is left out.", "r²SCAN+rVV10": {"free_adsorbate": {"highest_filled": -9.43, "lowest_empty": -1.61}}}, "runs_below": "They are those on the slab with its adsorbate, and any that ran out of memory. The references' had like inputs, and are left out with their warnings. The first steps were stopped after six on purpose, which the DFT code can call a failure.", "run_times": ["relaxations with a learned potential, and not DFT (66 atoms): 20 s on one shared H100.", "search for poses with the learned potential PET-MAD-S 1.6.0 and D3 (66 atoms): 493 s on 16 vCPUs (Intel Xeon).", "r²SCAN+rVV10 first steps from several poses in the DFT code, 3 runs (66 atoms): 794 to 1,810 s each on 8 vCPUs (AMD EPYC).", "r²SCAN+rVV10 forces at displaced structures, for vibrations, in the DFT code (66 atoms): 2,460 s on 8 vCPUs (AMD EPYC).", "r²SCAN+rVV10 single point, 4 runs (66 atoms): 465 to 1,238 s each on 8 vCPUs (AMD EPYC).", "rev-vdW-DF2 relaxation (66 atoms): 223 s on 8 vCPUs (AMD EPYC).", "rev-vdW-DF2 single point (66 atoms): 238 s on 8 vCPUs (AMD EPYC).", "vdW-DF2 relaxation (66 atoms): 264 s on 8 vCPUs (AMD EPYC).", "vdW-DF2 single point (66 atoms): 152 s on 8 vCPUs (AMD EPYC).", "RPBE relaxation (66 atoms): 198 s on 8 vCPUs (AMD EPYC).", "RPBE single point (66 atoms): 143 s on 8 vCPUs (AMD EPYC)."]}